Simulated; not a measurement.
{"material": "amorphous Hf₀.₆Y₀.₄O₁.₈ on GaN", "family": "amorphous insulators on GaN and silicon carbide", "design": {"channel": "GaN", "host": "Hf", "guest": "Y", "share": 0.4, "nitrogen": 0}, "what": "one periodic stack of amorphous Hf₀.₆Y₀.₄O₁.₈ and GaN(0001), with two interfaces", "formula": "Ga120Hf21Y14H18N120O72", "method": "Quenched from the melt with the learned potential PET-MAD, and partly relaxed in r²SCAN with the channel's inner planes held. The barriers use this stack's line-up, HSE06 edges for the channel, and dielectric-dependent PBE0 edges for the vibrating glass. The channel is two mirrored halves, whose backs are capped with hydrogen and face each other across a gap.", "check_against_measurements": {"summary": "Barriers for holes were compared with 18 photoemission values from three groups, mostly of simple oxides on GaN. A change of insulator within one group's values was 0.63 eV off, against 1.03 eV for predicting no change, but among the metal oxides alone it was hardly better than predicting no change. Barriers for electrons failed the same check (1.6 eV off, no better than no change), and oxynitrides, the interface's own dipole and the other properties are unchecked.", "properties": {"barrier for holes": {"bar": "missed, with an error in a change of 0.63 eV, where 0.5 was allowed and predicting no change gives 1.03", "least_change_taken_as_resolved": "0.65 eV"}}, "failed": {"barrier for electrons": "an error in a change of 1.63 eV, against a bar of 0.50 and 1.60 for predicting no change"}}, "known_limit": "Against 12 measured cases on GaN and SiC, ten of this method's conduction edges were within about 0.8 eV, as often high as low. MgO's was about 3 eV too low, and that of an oxide of Al and Ti 1.5 eV too high. So a change in the barrier for electrons between insulators was no better than predicting none.", "caveats": ["By our own rule, a cell is partly crystallised if its cations' strongest Bragg peak is over half a perfect crystal's. Glassy ones have 0.15 to 0.4 of it, and some lie between.", "The hybrid's gaps of these glasses can miss those of real films by about 2 eV either way. Silica's is 9.9 eV against a measured 8.9 (Afanas'ev and Stesmans, 2000), and MgO's barriers on GaN are 2.3 eV for holes and 0.1 for electrons, against a measured 1.2 and 2.8 (Supardan and colleagues, 2019)."], "against_photoemission": "This very pair wasn't compared. In the check's HfO₂ on GaN, the barrier for holes is 0.31 eV above the median of 2 series of measurements (whose values span 1.3 eV). This design may miss by another amount.", "quench_ps": 13.8, "partly_crystallised": false, "strongest_bragg_peak_of_the_cations": 0.335, "barriers_ev": {"electrons": 1.842, "holes": 1.235}, "r2scan_gap_at_one_k_point_ev": 2.344, "largest_force_left_ev_angstrom": 0.049, "structure_from_learned_potential": {"lattice_angstrom": [[9.567, 5.524, 0.0], [-9.567, 5.524, 0.0], [0.0, 0.0, 44.619]], "sites_fractional": [["Ga", 0.0047, 0.5091, 0.631], ["Ga", 0.1701, 0.8427, 0.6287], ["Ga", 0.008, 0.0163, 0.6285], ["Ga", 0.171, 0.3468, 0.6281], ["Ga", 0.344, 0.6816, 0.6283], ["Ga", 0.3366, 0.1788, 0.6271], ["Ga", 0.5016, 0.5073, 0.629], ["Ga", 0.6727, 0.8432, 0.6288], ["Ga", 0.5042, 0.0117, 0.6273], ["Ga", 0.6733, 0.3441, 0.6251], ["Ga", 0.8367, 0.6759, 0.6301], ["Ga", 0.8359, 0.176, 0.6296], ["N", 0.1707, 0.675, 0.6158], ["N", 0.3342, 0.0083, 0.6141], ["N", 0.1717, 0.18, 0.6134], ["N", 0.3387, 0.5115, 0.6142], ["N", 0.5085, 0.8465, 0.6137], ["N", 0.5037, 0.3417, 0.6135], ["N", 0.6706, 0.6742, 0.615], ["N", 0.8389, 0.0109, 0.6146], ["N", 0.6704, 0.1751, 0.6134], ["N", 0.8439, 0.5146, 0.614], ["N", 0.0027, 0.8435, 0.6158], ["N", 0.0028, 0.3436, 0.6149], ["Ga", 0.1667, 0.667, 0.5713], ["Ga", 0.3333, 0.0007, 0.5704], ["Ga", 0.167, 0.1682, 0.5701], ["Ga", 0.3342, 0.5013, 0.5706], ["Ga", 0.5013, 0.8348, 0.5704], ["Ga", 0.5001, 0.3344, 0.5701], ["Ga", 0.6673, 0.6675, 0.571], ["Ga", 0.834, 0.0016, 0.5709], ["Ga", 0.6675, 0.1672, 0.5701], ["Ga", 0.8361, 0.5029, 0.5705], ["Ga", 1.0, 0.8343, 0.5712], ["Ga", 0.0001, 0.3347, 0.571], ["N", 0.0, 0.5, 0.5563], ["N", 0.1667, 0.8333, 0.5563], ["N", 0.0, 0.0, 0.5563], ["N", 0.1667, 0.3333, 0.5563], ["N", 0.3333, 0.6667, 0.5563], ["N", 0.3333, 0.1667, 0.5563], ["N", 0.5, 0.5, 0.5563], ["N", 0.6667, 0.8333, 0.5563], ["N", 0.5, 0.0, 0.5563], ["N", 0.6667, 0.3333, 0.5563], ["N", 0.8333, 0.6667, 0.5563], ["N", 0.8333, 0.1667, 0.5563], ["Ga", 0.0, 0.5, 0.5124], ["Ga", 0.1667, 0.8333, 0.5124], ["Ga", 0.0, 0.0, 0.5124], ["Ga", 0.1667, 0.3333, 0.5124], ["Ga", 0.3333, 0.6667, 0.5124], ["Ga", 0.3333, 0.1667, 0.5124], ["Ga", 0.5, 0.5, 0.5124], ["Ga", 0.6667, 0.8333, 0.5124], ["Ga", 0.5, 0.0, 0.5124], ["Ga", 0.6667, 0.3333, 0.5124], ["Ga", 0.8333, 0.6667, 0.5124], ["Ga", 0.8333, 0.1667, 0.5124], ["N", 0.1667, 0.6667, 0.4981], ["N", 0.3333, 1.0, 0.4981], ["N", 0.1667, 0.1667, 0.4981], ["N", 0.3333, 0.5, 0.4981], ["N", 0.5, 0.8333, 0.4981], ["N", 0.5, 0.3333, 0.4981], ["N", 0.6667, 0.6667, 0.4981], ["N", 0.8333, 1.0, 0.4981], ["N", 0.6667, 0.1667, 0.4981], ["N", 0.8333, 0.5, 0.4981], ["N", 0.0, 0.8333, 0.4981], ["N", 1.0, 0.3333, 0.4981], ["Ga", 0.1667, 0.6667, 0.4542], ["Ga", 0.3333, 1.0, 0.4542], ["Ga", 0.1667, 0.1667, 0.4542], ["Ga", 0.3333, 0.5, 0.4542], ["Ga", 0.5, 0.8333, 0.4542], ["Ga", 0.5, 0.3333, 0.4542], ["Ga", 0.6667, 0.6667, 0.4542], ["Ga", 0.8333, 1.0, 0.4542], ["Ga", 0.6667, 0.1667, 0.4542], ["Ga", 0.8333, 0.5, 0.4542], ["Ga", 0.0, 0.8333, 0.4542], ["Ga", 1.0, 0.3333, 0.4542], ["N", 0.0, 0.5, 0.4399], ["N", 0.1667, 0.8333, 0.4399], ["N", 0.0, 0.0, 0.4399], ["N", 0.1667, 0.3333, 0.4399], ["N", 0.3333, 0.6667, 0.4399], ["N", 0.3333, 0.1667, 0.4399], ["N", 0.5, 0.5, 0.4399], ["N", 0.6667, 0.8333, 0.4399], ["N", 0.5, 0.0, 0.4399], ["N", 0.6667, 0.3333, 0.4399], ["N", 0.8333, 0.6667, 0.4399], ["N", 0.8333, 0.1667, 0.4399], ["Ga", 0.0, 0.5, 0.396], ["Ga", 0.1667, 0.8333, 0.396], ["Ga", 0.0, 0.0, 0.396], ["Ga", 0.1667, 0.3333, 0.396], ["Ga", 0.3333, 0.6667, 0.396], ["Ga", 0.3333, 0.1667, 0.396], ["Ga", 0.5, 0.5, 0.396], ["Ga", 0.6667, 0.8333, 0.396], ["Ga", 0.5, 0.0, 0.396], ["Ga", 0.6667, 0.3333, 0.396], ["Ga", 0.8333, 0.6667, 0.396], ["Ga", 0.8333, 0.1667, 0.396], ["N", 0.1667, 0.6667, 0.3817], ["N", 0.3333, 1.0, 0.3817], ["N", 0.1667, 0.1667, 0.3817], ["N", 0.3333, 0.5, 0.3817], ["N", 0.5, 0.8333, 0.3817], ["N", 0.5, 0.3333, 0.3817], ["N", 0.6667, 0.6667, 0.3817], ["N", 0.8333, 1.0, 0.3817], ["N", 0.6667, 0.1667, 0.3817], ["N", 0.8333, 0.5, 0.3817], ["N", 0.0, 0.8333, 0.3817], ["N", 1.0, 0.3333, 0.3817], ["H", 0.3333, 1.0, 0.3588], ["H", 0.1667, 0.1667, 0.3588], ["H", 0.3333, 0.5, 0.3588], ["H", 0.5, 0.8333, 0.3588], ["H", 0.6667, 0.6667, 0.3588], ["H", 0.6667, 0.1667, 0.3588], ["H", 0.8333, 0.5, 0.3588], ["H", 0.0, 0.8333, 0.3588], ["H", 1.0, 0.3333, 0.3588], ["Ga", 0.0034, 0.4961, 0.0001], ["Ga", 0.1704, 0.8303, 0.9988], ["Ga", 0.999, 0.9944, 0.9996], ["Ga", 0.1643, 0.3253, 0.0004], ["Ga", 0.3301, 0.6565, 0.0002], ["Ga", 0.3341, 0.1576, 0.0016], ["Ga", 0.5034, 0.4934, 0.0002], ["Ga", 0.6672, 0.8206, 0.999], ["Ga", 0.5014, 0.9874, 0.9993], ["Ga", 0.6621, 0.3209, 0.0018], ["Ga", 0.8424, 0.668, 0.0008], ["Ga", 0.8336, 0.16, 0.9993], ["N", 0.1669, 0.6625, 0.0144], ["N", 0.3387, 0.9936, 0.0145], ["N", 0.1663, 0.16, 0.0145], ["N", 0.334, 0.4915, 0.0138], ["N", 0.5003, 0.8217, 0.014], ["N", 0.4998, 0.3271, 0.0153], ["N", 0.6696, 0.6583, 0.0148], ["N", 0.8303, 0.9915, 0.0134], ["N", 0.6663, 0.155, 0.0148], ["N", 0.8332, 0.4937, 0.0132], ["N", 0.0061, 0.8337, 0.0151], ["N", 0.9999, 0.3278, 0.0146], ["Ga", 0.1668, 0.6666, 0.058], ["Ga", 0.3342, 0.9987, 0.058], ["Ga", 0.1664, 0.1657, 0.0582], ["Ga", 0.3336, 0.4989, 0.0579], ["Ga", 0.5003, 0.832, 0.0578], ["Ga", 0.5, 0.3329, 0.0586], ["Ga", 0.667, 0.6658, 0.0582], ["Ga", 0.8328, 0.9988, 0.0576], ["Ga", 0.6665, 0.1642, 0.0583], ["Ga", 0.8335, 0.4994, 0.0578], ["Ga", 0.0014, 0.834, 0.0583], ["Ga", 0.9998, 0.3325, 0.0582], ["N", 0.0, 0.5, 0.0726], ["N", 0.1667, 0.8333, 0.0726], ["N", 0.0, 0.0, 0.0726], ["N", 0.1667, 0.3333, 0.0726], ["N", 0.3333, 0.6667, 0.0726], ["N", 0.3333, 0.1667, 0.0726], ["N", 0.5, 0.5, 0.0726], ["N", 0.6667, 0.8333, 0.0726], ["N", 0.5, 0.0, 0.0726], ["N", 0.6667, 0.3333, 0.0726], ["N", 0.8333, 0.6667, 0.0726], ["N", 0.8333, 0.1667, 0.0726], ["Ga", 0.0, 0.5, 0.1164], ["Ga", 0.1667, 0.8333, 0.1164], ["Ga", 0.0, 0.0, 0.1164], ["Ga", 0.1667, 0.3333, 0.1164], ["Ga", 0.3333, 0.6667, 0.1164], ["Ga", 0.3333, 0.1667, 0.1164], ["Ga", 0.5, 0.5, 0.1164], ["Ga", 0.6667, 0.8333, 0.1164], ["Ga", 0.5, 0.0, 0.1164], ["Ga", 0.6667, 0.3333, 0.1164], ["Ga", 0.8333, 0.6667, 0.1164], ["Ga", 0.8333, 0.1667, 0.1164], ["N", 0.1667, 0.6667, 0.1308], ["N", 0.3333, 1.0, 0.1308], ["N", 0.1667, 0.1667, 0.1308], ["N", 0.3333, 0.5, 0.1308], ["N", 0.5, 0.8333, 0.1308], ["N", 0.5, 0.3333, 0.1308], ["N", 0.6667, 0.6667, 0.1308], ["N", 0.8333, 1.0, 0.1308], ["N", 0.6667, 0.1667, 0.1308], ["N", 0.8333, 0.5, 0.1308], ["N", 0.0, 0.8333, 0.1308], ["N", 1.0, 0.3333, 0.1308], ["Ga", 0.1667, 0.6667, 0.1746], ["Ga", 0.3333, 1.0, 0.1746], ["Ga", 0.1667, 0.1667, 0.1746], ["Ga", 0.3333, 0.5, 0.1746], ["Ga", 0.5, 0.8333, 0.1746], ["Ga", 0.5, 0.3333, 0.1746], ["Ga", 0.6667, 0.6667, 0.1746], ["Ga", 0.8333, 1.0, 0.1746], ["Ga", 0.6667, 0.1667, 0.1746], ["Ga", 0.8333, 0.5, 0.1746], ["Ga", 0.0, 0.8333, 0.1746], ["Ga", 1.0, 0.3333, 0.1746], ["N", 0.0, 0.5, 0.189], ["N", 0.1667, 0.8333, 0.189], ["N", 0.0, 0.0, 0.189], ["N", 0.1667, 0.3333, 0.189], ["N", 0.3333, 0.6667, 0.189], ["N", 0.3333, 0.1667, 0.189], ["N", 0.5, 0.5, 0.189], ["N", 0.6667, 0.8333, 0.189], ["N", 0.5, 0.0, 0.189], ["N", 0.6667, 0.3333, 0.189], ["N", 0.8333, 0.6667, 0.189], ["N", 0.8333, 0.1667, 0.189], ["Ga", 0.0, 0.5, 0.2328], ["Ga", 0.1667, 0.8333, 0.2328], ["Ga", 0.0, 0.0, 0.2328], ["Ga", 0.1667, 0.3333, 0.2328], ["Ga", 0.3333, 0.6667, 0.2328], ["Ga", 0.3333, 0.1667, 0.2328], ["Ga", 0.5, 0.5, 0.2328], ["Ga", 0.6667, 0.8333, 0.2328], ["Ga", 0.5, 0.0, 0.2328], ["Ga", 0.6667, 0.3333, 0.2328], ["Ga", 0.8333, 0.6667, 0.2328], ["Ga", 0.8333, 0.1667, 0.2328], ["N", 0.1667, 0.6667, 0.2472], ["N", 0.3333, 1.0, 0.2472], ["N", 0.1667, 0.1667, 0.2472], ["N", 0.3333, 0.5, 0.2472], ["N", 0.5, 0.8333, 0.2472], ["N", 0.5, 0.3333, 0.2472], ["N", 0.6667, 0.6667, 0.2472], ["N", 0.8333, 1.0, 0.2472], ["N", 0.6667, 0.1667, 0.2472], ["N", 0.8333, 0.5, 0.2472], ["N", 0.0, 0.8333, 0.2472], ["N", 1.0, 0.3333, 0.2472], ["H", 0.3333, 1.0, 0.27], ["H", 0.1667, 0.1667, 0.27], ["H", 0.3333, 0.5, 0.27], ["H", 0.5, 0.8333, 0.27], ["H", 0.6667, 0.6667, 0.27], ["H", 0.6667, 0.1667, 0.27], ["H", 0.8333, 0.5, 0.27], ["H", 0.0, 0.8333, 0.27], ["H", 1.0, 0.3333, 0.27], ["Hf", 0.3143, 0.1539, 0.8737], ["O", 0.4894, 0.0244, 0.6685], ["O", 0.6988, 0.2033, 0.9051], ["O", 0.322, 0.1806, 0.6691], ["O", 0.899, 0.0572, 0.8912], ["Hf", 0.105, 0.0269, 0.7577], ["O", 0.7642, 0.486, 0.9206], ["O", 0.1769, 0.8457, 0.9587], ["O", 0.1684, 0.1458, 0.9111], ["Hf", 0.1761, 0.2141, 0.6958], ["O", 0.5446, 0.7041, 0.8473], ["O", 0.9079, 0.5614, 0.7914], ["O", 0.1804, 0.3645, 0.6696], ["O", 0.0693, 0.6188, 0.9024], ["Y", 0.5857, 0.176, 0.7531], ["O", 0.5698, 0.6441, 0.9021], ["O", 0.2537, 0.1068, 0.7233], ["O", 0.2165, 0.5892, 0.7873], ["O", 0.659, 0.6048, 0.7308], ["O", 0.4235, 0.7102, 0.73], ["O", 0.9454, 0.0199, 0.783], ["O", 0.1092, 0.8764, 0.7829], ["O", 0.7034, 0.3831, 0.6652], ["Hf", 0.8192, 0.3446, 0.6947], ["O", 0.4196, 0.0585, 0.7858], ["O", 0.1617, 0.3141, 0.9582], ["O", 0.9973, 0.2696, 0.8422], ["O", 0.0231, 0.3134, 0.7783], ["Y", 0.3096, 0.8198, 0.7633], ["Hf", 0.0192, 0.7052, 0.702], ["Y", 0.881, 0.5723, 0.879], ["Hf", 0.8199, 0.3397, 0.9369], ["O", 0.7326, 0.0264, 0.8476], ["Hf", 0.7194, 0.8403, 0.875], ["O", 0.361, 0.8301, 0.8325], ["Y", 0.5981, 0.7295, 0.7602], ["O", 0.0068, 0.4838, 0.9584], ["O", 0.8382, 0.6821, 0.6735], ["Hf", 0.3911, 0.6739, 0.8164], ["O", 0.8497, 0.3869, 0.8551], ["Hf", 0.2316, 0.4047, 0.7701], ["O", 0.1856, 0.0957, 0.8388], ["Hf", 0.949, 0.7545, 0.8097], ["O", 0.9832, 0.3286, 0.9098], ["O", 0.1729, 0.8582, 0.6718], ["Hf", 0.3366, 0.315, 0.9366], ["O", 0.3705, 0.7133, 0.6686], ["Hf", 0.752, 0.5256, 0.7622], ["O", 0.6002, 0.3555, 0.7808], ["Hf", 0.1668, 0.5301, 0.9265], ["Y", 0.0187, 0.4569, 0.8188], ["O", 0.4594, 0.1464, 0.8467], ["O", 0.7135, 0.1243, 0.785], ["O", 0.8001, 0.2315, 0.7309], ["O", 0.3379, 0.6949, 0.903], ["Hf", 0.8621, 0.1296, 0.7596], ["Hf", 0.3973, 0.5273, 0.8733], ["O", 0.2786, 0.9729, 0.8962], ["Y", 0.5489, 0.0254, 0.8214], ["O", 0.2778, 0.4352, 0.9093], ["O", 0.0082, 0.5191, 0.675], ["Hf", 0.9972, 0.1577, 0.9301], ["Y", 0.8615, 0.9077, 0.7], ["O", 0.8274, 0.204, 0.6696], ["O", 0.2398, 0.3891, 0.7266], ["O", 0.0022, 0.8517, 0.7252], ["O", 0.5124, 0.4766, 0.9579], ["O", 0.8638, 0.7109, 0.9605], ["O", 0.3447, 0.1635, 0.9605], ["Y", 0.5384, 0.881, 0.6977], ["O", 0.4989, 0.952, 0.9572], ["O", 0.4248, 0.5378, 0.7877], ["O", 0.5023, 0.8333, 0.7867], ["O", 0.618, 0.9061, 0.9009], ["O", 0.724, 0.9327, 0.7337], ["O", 0.7708, 0.6928, 0.7839], ["Y", 0.4863, 0.1163, 0.93], ["O", 0.5046, 0.4973, 0.6699], ["Y", 0.2414, 0.5645, 0.7005], ["O", 0.8639, 0.5343, 0.7224], ["Hf", 0.5002, 0.7935, 0.9339], ["O", 0.233, 0.2237, 0.7784], ["O", 0.6428, 0.7711, 0.958], ["Y", 0.4049, 0.2412, 0.8088], ["O", 0.0139, 0.1124, 0.727], ["O", 0.3896, 0.3645, 0.8532], ["O", 0.8681, 0.8408, 0.8401], ["O", 0.6483, 0.2722, 0.9617], ["Hf", 0.8404, 0.2076, 0.8726], ["Hf", 0.6532, 0.5032, 0.6933], ["O", 0.852, 0.1786, 0.9578], ["Y", 0.9838, 0.0725, 0.832], ["O", 0.0367, 0.6944, 0.843], ["Hf", 0.699, 0.6231, 0.9339], ["O", 0.0275, 0.0537, 0.6697], ["O", 0.8388, 0.7567, 0.9002], ["O", 0.4504, 0.279, 0.9071], ["O", 0.3174, 0.6379, 0.9587], ["O", 0.2506, 0.5492, 0.8483], ["O", 0.4302, 0.9816, 0.7261], ["Hf", 0.3341, 0.0267, 0.6918], ["O", 0.1692, 0.7009, 0.7245], ["Y", 0.062, 0.8908, 0.93], ["Y", 0.2384, 0.777, 0.8724], ["O", 0.6203, 0.3293, 0.7176], ["O", 0.689, 0.8589, 0.6697], ["O", 0.9904, 0.0087, 0.9579]]}, "structure_after_r2scan": {"lattice_angstrom": [[9.567, 5.524, 0.0], [-9.567, 5.524, 0.0], [0.0, 0.0, 44.619]], "sites_fractional": [["Ga", 0.0048, 0.5075, 0.6304], ["Ga", 0.1673, 0.8399, 0.6288], ["Ga", 0.0045, 0.0121, 0.6291], ["Ga", 0.1699, 0.3444, 0.6282], ["Ga", 0.3415, 0.6799, 0.6283], ["Ga", 0.3338, 0.1764, 0.6277], ["Ga", 0.5002, 0.5067, 0.6293], ["Ga", 0.6705, 0.842, 0.6291], ["Ga", 0.5009, 0.0096, 0.6281], ["Ga", 0.6695, 0.3402, 0.6273], ["Ga", 0.8351, 0.6745, 0.6302], ["Ga", 0.8365, 0.1744, 0.6286], ["N", 0.1688, 0.6738, 0.6153], ["N", 0.3318, 0.0066, 0.6143], ["N", 0.1689, 0.1769, 0.6138], ["N", 0.3372, 0.5102, 0.6143], ["N", 0.5065, 0.8457, 0.6139], ["N", 0.5025, 0.3399, 0.6143], ["N", 0.6693, 0.6733, 0.615], ["N", 0.8373, 0.0085, 0.6144], ["N", 0.6685, 0.1736, 0.6141], ["N", 0.8392, 0.5095, 0.6152], ["N", 0.001, 0.8411, 0.6155], ["N", 0.003, 0.3429, 0.6144], ["Ga", 0.1666, 0.6671, 0.5711], ["Ga", 0.333, 0.0006, 0.5706], ["Ga", 0.1666, 0.1678, 0.5704], ["Ga", 0.334, 0.5012, 0.5707], ["Ga", 0.5013, 0.835, 0.5706], ["Ga", 0.5003, 0.3343, 0.5706], ["Ga", 0.6671, 0.6675, 0.5712], ["Ga", 0.8338, 0.001, 0.5709], ["Ga", 0.6669, 0.1672, 0.5705], ["Ga", 0.835, 0.5019, 0.5711], ["Ga", 0.9997, 0.8342, 0.5712], ["Ga", 0.0005, 0.3348, 0.5708], ["N", 0.0, 0.5, 0.5563], ["N", 0.1667, 0.8333, 0.5563], ["N", 0.0, 0.0, 0.5563], ["N", 0.1667, 0.3333, 0.5563], ["N", 0.3333, 0.6667, 0.5563], ["N", 0.3333, 0.1667, 0.5563], ["N", 0.5, 0.5, 0.5563], ["N", 0.6667, 0.8333, 0.5563], ["N", 0.5, 0.0, 0.5563], ["N", 0.6667, 0.3333, 0.5563], ["N", 0.8333, 0.6667, 0.5563], ["N", 0.8333, 0.1667, 0.5563], ["Ga", 0.0, 0.5, 0.5124], ["Ga", 0.1667, 0.8333, 0.5124], ["Ga", 0.0, 0.0, 0.5124], ["Ga", 0.1667, 0.3333, 0.5124], ["Ga", 0.3333, 0.6667, 0.5124], ["Ga", 0.3333, 0.1667, 0.5124], ["Ga", 0.5, 0.5, 0.5124], ["Ga", 0.6667, 0.8333, 0.5124], ["Ga", 0.5, 0.0, 0.5124], ["Ga", 0.6667, 0.3333, 0.5124], ["Ga", 0.8333, 0.6667, 0.5124], ["Ga", 0.8333, 0.1667, 0.5124], ["N", 0.1667, 0.6667, 0.4981], ["N", 0.3333, 1.0, 0.4981], ["N", 0.1667, 0.1667, 0.4981], ["N", 0.3333, 0.5, 0.4981], ["N", 0.5, 0.8333, 0.4981], ["N", 0.5, 0.3333, 0.4981], ["N", 0.6667, 0.6667, 0.4981], ["N", 0.8333, 1.0, 0.4981], ["N", 0.6667, 0.1667, 0.4981], ["N", 0.8333, 0.5, 0.4981], ["N", 0.0, 0.8333, 0.4981], ["N", 1.0, 0.3333, 0.4981], ["Ga", 0.1667, 0.6667, 0.4542], ["Ga", 0.3333, 1.0, 0.4542], ["Ga", 0.1667, 0.1667, 0.4542], ["Ga", 0.3333, 0.5, 0.4542], ["Ga", 0.5, 0.8333, 0.4542], ["Ga", 0.5, 0.3333, 0.4542], ["Ga", 0.6667, 0.6667, 0.4542], ["Ga", 0.8333, 1.0, 0.4542], ["Ga", 0.6667, 0.1667, 0.4542], ["Ga", 0.8333, 0.5, 0.4542], ["Ga", 0.0, 0.8333, 0.4542], ["Ga", 1.0, 0.3333, 0.4542], ["N", 0.0, 0.5, 0.4399], ["N", 0.1667, 0.8333, 0.4399], ["N", 0.0, 0.0, 0.4399], ["N", 0.1667, 0.3333, 0.4399], ["N", 0.3333, 0.6667, 0.4399], ["N", 0.3333, 0.1667, 0.4399], ["N", 0.5, 0.5, 0.4399], ["N", 0.6667, 0.8333, 0.4399], ["N", 0.5, 0.0, 0.4399], ["N", 0.6667, 0.3333, 0.4399], ["N", 0.8333, 0.6667, 0.4399], ["N", 0.8333, 0.1667, 0.4399], ["Ga", 0.0, 0.5, 0.396], ["Ga", 0.1667, 0.8333, 0.396], ["Ga", 0.0, 0.0, 0.396], ["Ga", 0.1667, 0.3333, 0.396], ["Ga", 0.3333, 0.6667, 0.396], ["Ga", 0.3333, 0.1667, 0.396], ["Ga", 0.5, 0.5, 0.396], ["Ga", 0.6667, 0.8333, 0.396], ["Ga", 0.5, 0.0, 0.396], ["Ga", 0.6667, 0.3333, 0.396], ["Ga", 0.8333, 0.6667, 0.396], ["Ga", 0.8333, 0.1667, 0.396], ["N", 0.1667, 0.6667, 0.3817], ["N", 0.3333, 1.0, 0.3817], ["N", 0.1667, 0.1667, 0.3817], ["N", 0.3333, 0.5, 0.3817], ["N", 0.5, 0.8333, 0.3817], ["N", 0.5, 0.3333, 0.3817], ["N", 0.6667, 0.6667, 0.3817], ["N", 0.8333, 1.0, 0.3817], ["N", 0.6667, 0.1667, 0.3817], ["N", 0.8333, 0.5, 0.3817], ["N", 0.0, 0.8333, 0.3817], ["N", 1.0, 0.3333, 0.3817], ["H", 0.3333, 1.0, 0.3588], ["H", 0.1667, 0.1667, 0.3588], ["H", 0.3333, 0.5, 0.3588], ["H", 0.5, 0.8333, 0.3588], ["H", 0.6667, 0.6667, 0.3588], ["H", 0.6667, 0.1667, 0.3588], ["H", 0.8333, 0.5, 0.3588], ["H", 0.0, 0.8333, 0.3588], ["H", 1.0, 0.3333, 0.3588], ["Ga", 0.9994, 0.4945, 1.0], ["Ga", 0.1668, 0.8293, 0.9988], ["Ga", 0.9952, 0.9929, 0.9994], ["Ga", 0.1606, 0.3235, 0.0003], ["Ga", 0.3258, 0.6545, 0.9999], ["Ga", 0.3304, 0.1566, 0.0015], ["Ga", 0.4992, 0.4916, 0.0001], ["Ga", 0.6629, 0.8194, 0.9988], ["Ga", 0.4978, 0.9859, 0.9991], ["Ga", 0.6584, 0.3188, 0.0019], ["Ga", 0.8379, 0.6662, 0.0006], ["Ga", 0.8303, 0.1591, 0.9994], ["N", 0.1636, 0.6611, 0.0142], ["N", 0.3357, 0.9927, 0.0144], ["N", 0.1628, 0.1584, 0.0145], ["N", 0.3307, 0.4902, 0.0138], ["N", 0.4964, 0.8201, 0.0138], ["N", 0.4966, 0.3259, 0.0152], ["N", 0.6656, 0.6572, 0.0145], ["N", 0.8269, 0.9903, 0.0133], ["N", 0.663, 0.1534, 0.0149], ["N", 0.8297, 0.4922, 0.0132], ["N", 0.002, 0.8319, 0.0149], ["N", 0.997, 0.3269, 0.0146], ["Ga", 0.1664, 0.6665, 0.0579], ["Ga", 0.3339, 0.9987, 0.0579], ["Ga", 0.1659, 0.1655, 0.0581], ["Ga", 0.3331, 0.4988, 0.0578], ["Ga", 0.4998, 0.8319, 0.0577], ["Ga", 0.4996, 0.3328, 0.0586], ["Ga", 0.6665, 0.6657, 0.0581], ["Ga", 0.8323, 0.9986, 0.0575], ["Ga", 0.6661, 0.164, 0.0582], ["Ga", 0.8331, 0.4994, 0.0577], ["Ga", 0.0009, 0.8339, 0.0581], ["Ga", 0.9996, 0.3326, 0.0581], ["N", 0.0, 0.5, 0.0726], ["N", 0.1667, 0.8333, 0.0726], ["N", 0.0, 0.0, 0.0726], ["N", 0.1667, 0.3333, 0.0726], ["N", 0.3333, 0.6667, 0.0726], ["N", 0.3333, 0.1667, 0.0726], ["N", 0.5, 0.5, 0.0726], ["N", 0.6667, 0.8333, 0.0726], ["N", 0.5, 0.0, 0.0726], ["N", 0.6667, 0.3333, 0.0726], ["N", 0.8333, 0.6667, 0.0726], ["N", 0.8333, 0.1667, 0.0726], ["Ga", 0.0, 0.5, 0.1164], ["Ga", 0.1667, 0.8333, 0.1164], ["Ga", 0.0, 0.0, 0.1164], ["Ga", 0.1667, 0.3333, 0.1164], ["Ga", 0.3333, 0.6667, 0.1164], ["Ga", 0.3333, 0.1667, 0.1164], ["Ga", 0.5, 0.5, 0.1164], ["Ga", 0.6667, 0.8333, 0.1164], ["Ga", 0.5, 0.0, 0.1164], ["Ga", 0.6667, 0.3333, 0.1164], ["Ga", 0.8333, 0.6667, 0.1164], ["Ga", 0.8333, 0.1667, 0.1164], ["N", 0.1667, 0.6667, 0.1308], ["N", 0.3333, 1.0, 0.1308], ["N", 0.1667, 0.1667, 0.1308], ["N", 0.3333, 0.5, 0.1308], ["N", 0.5, 0.8333, 0.1308], ["N", 0.5, 0.3333, 0.1308], ["N", 0.6667, 0.6667, 0.1308], ["N", 0.8333, 1.0, 0.1308], ["N", 0.6667, 0.1667, 0.1308], ["N", 0.8333, 0.5, 0.1308], ["N", 0.0, 0.8333, 0.1308], ["N", 1.0, 0.3333, 0.1308], ["Ga", 0.1667, 0.6667, 0.1746], ["Ga", 0.3333, 1.0, 0.1746], ["Ga", 0.1667, 0.1667, 0.1746], ["Ga", 0.3333, 0.5, 0.1746], ["Ga", 0.5, 0.8333, 0.1746], ["Ga", 0.5, 0.3333, 0.1746], ["Ga", 0.6667, 0.6667, 0.1746], ["Ga", 0.8333, 1.0, 0.1746], ["Ga", 0.6667, 0.1667, 0.1746], ["Ga", 0.8333, 0.5, 0.1746], ["Ga", 0.0, 0.8333, 0.1746], ["Ga", 1.0, 0.3333, 0.1746], ["N", 0.0, 0.5, 0.189], ["N", 0.1667, 0.8333, 0.189], ["N", 0.0, 0.0, 0.189], ["N", 0.1667, 0.3333, 0.189], ["N", 0.3333, 0.6667, 0.189], ["N", 0.3333, 0.1667, 0.189], ["N", 0.5, 0.5, 0.189], ["N", 0.6667, 0.8333, 0.189], ["N", 0.5, 0.0, 0.189], ["N", 0.6667, 0.3333, 0.189], ["N", 0.8333, 0.6667, 0.189], ["N", 0.8333, 0.1667, 0.189], ["Ga", 0.0, 0.5, 0.2328], ["Ga", 0.1667, 0.8333, 0.2328], ["Ga", 0.0, 0.0, 0.2328], ["Ga", 0.1667, 0.3333, 0.2328], ["Ga", 0.3333, 0.6667, 0.2328], ["Ga", 0.3333, 0.1667, 0.2328], ["Ga", 0.5, 0.5, 0.2328], ["Ga", 0.6667, 0.8333, 0.2328], ["Ga", 0.5, 0.0, 0.2328], ["Ga", 0.6667, 0.3333, 0.2328], ["Ga", 0.8333, 0.6667, 0.2328], ["Ga", 0.8333, 0.1667, 0.2328], ["N", 0.1667, 0.6667, 0.2472], ["N", 0.3333, 1.0, 0.2472], ["N", 0.1667, 0.1667, 0.2472], ["N", 0.3333, 0.5, 0.2472], ["N", 0.5, 0.8333, 0.2472], ["N", 0.5, 0.3333, 0.2472], ["N", 0.6667, 0.6667, 0.2472], ["N", 0.8333, 1.0, 0.2472], ["N", 0.6667, 0.1667, 0.2472], ["N", 0.8333, 0.5, 0.2472], ["N", 0.0, 0.8333, 0.2472], ["N", 1.0, 0.3333, 0.2472], ["H", 0.3333, 1.0, 0.27], ["H", 0.1667, 0.1667, 0.27], ["H", 0.3333, 0.5, 0.27], ["H", 0.5, 0.8333, 0.27], ["H", 0.6667, 0.6667, 0.27], ["H", 0.6667, 0.1667, 0.27], ["H", 0.8333, 0.5, 0.27], ["H", 0.0, 0.8333, 0.27], ["H", 1.0, 0.3333, 0.27], ["Hf", 0.2957, 0.1431, 0.8742], ["O", 0.4805, 0.0212, 0.6692], ["O", 0.6881, 0.2002, 0.9052], ["O", 0.3129, 0.1718, 0.6694], ["O", 0.881, 0.0493, 0.892], ["Hf", 0.0905, 0.0221, 0.7578], ["O", 0.7508, 0.4816, 0.9206], ["O", 0.1681, 0.8434, 0.9588], ["O", 0.1565, 0.142, 0.911], ["Hf", 0.1614, 0.2017, 0.6957], ["O", 0.5285, 0.7014, 0.8469], ["O", 0.8948, 0.5554, 0.7891], ["O", 0.1762, 0.3569, 0.6694], ["O", 0.0501, 0.6108, 0.9015], ["Y", 0.5666, 0.1751, 0.7535], ["O", 0.5538, 0.6435, 0.9026], ["O", 0.2414, 0.1005, 0.7236], ["O", 0.1972, 0.5777, 0.7874], ["O", 0.6851, 0.642, 0.7277], ["O", 0.4224, 0.6935, 0.7277], ["O", 0.9248, 0.0094, 0.7818], ["O", 0.0934, 0.8711, 0.7838], ["O", 0.6892, 0.3636, 0.669], ["Hf", 0.8301, 0.3444, 0.6932], ["O", 0.4018, 0.0537, 0.7858], ["O", 0.1528, 0.307, 0.9584], ["O", 0.9839, 0.2649, 0.8421], ["O", 0.0035, 0.3019, 0.7779], ["Y", 0.2875, 0.823, 0.7665], ["Hf", 0.0134, 0.6979, 0.7028], ["Y", 0.8599, 0.5632, 0.8782], ["Hf", 0.8098, 0.3374, 0.9365], ["O", 0.7208, 0.0215, 0.8471], ["Hf", 0.7044, 0.8386, 0.8747], ["O", 0.3374, 0.8224, 0.8297], ["Y", 0.5853, 0.7243, 0.7601], ["O", 0.9971, 0.4821, 0.9583], ["O", 0.8377, 0.6776, 0.6729], ["Hf", 0.3734, 0.6656, 0.8154], ["O", 0.8313, 0.3778, 0.8547], ["Hf", 0.213, 0.395, 0.7702], ["O", 0.1701, 0.0957, 0.8392], ["Hf", 0.9277, 0.7447, 0.8091], ["O", 0.9731, 0.3242, 0.9097], ["O", 0.1641, 0.8488, 0.6717], ["Hf", 0.3267, 0.3109, 0.9362], ["O", 0.3613, 0.7111, 0.6684], ["Hf", 0.7333, 0.5151, 0.7618], ["O", 0.5942, 0.3501, 0.785], ["Hf", 0.1543, 0.5274, 0.926], ["Y", 0.9986, 0.4493, 0.8177], ["O", 0.4419, 0.1367, 0.847], ["O", 0.6945, 0.1158, 0.784], ["O", 0.7774, 0.2243, 0.7294], ["O", 0.3206, 0.6916, 0.9028], ["Hf", 0.8415, 0.1204, 0.7582], ["Hf", 0.3835, 0.5254, 0.8732], ["O", 0.2558, 0.9602, 0.8956], ["Y", 0.5328, 0.0191, 0.8211], ["O", 0.2671, 0.4326, 0.9095], ["O", 0.0109, 0.5176, 0.6743], ["Hf", 0.9861, 0.1518, 0.9302], ["Y", 0.8441, 0.8864, 0.7016], ["O", 0.8389, 0.2061, 0.6686], ["O", 0.2178, 0.3751, 0.7269], ["O", 0.9997, 0.8446, 0.7258], ["O", 0.5023, 0.4732, 0.9577], ["O", 0.8528, 0.7049, 0.9602], ["O", 0.3374, 0.1619, 0.9604], ["Y", 0.5286, 0.8755, 0.6984], ["O", 0.4895, 0.9477, 0.9572], ["O", 0.4081, 0.5296, 0.7872], ["O", 0.4828, 0.8259, 0.7857], ["O", 0.5975, 0.9019, 0.8999], ["O", 0.7099, 0.9287, 0.7337], ["O", 0.7448, 0.6755, 0.7852], ["Y", 0.4767, 0.1116, 0.9298], ["O", 0.5041, 0.4988, 0.67], ["Y", 0.2386, 0.5586, 0.7004], ["O", 0.8534, 0.5227, 0.7211], ["Hf", 0.4873, 0.7875, 0.9334], ["O", 0.2157, 0.2158, 0.7794], ["O", 0.633, 0.7692, 0.9579], ["Y", 0.3928, 0.2423, 0.8104], ["O", 0.9974, 0.1003, 0.7267], ["O", 0.3797, 0.3636, 0.8536], ["O", 0.8531, 0.8362, 0.8396], ["O", 0.6403, 0.2683, 0.9618], ["Hf", 0.8287, 0.2032, 0.8727], ["Hf", 0.65, 0.5052, 0.6947], ["O", 0.8445, 0.1769, 0.958], ["Y", 0.9676, 0.0682, 0.8303], ["O", 0.0142, 0.6805, 0.8417], ["Hf", 0.6877, 0.6213, 0.9337], ["O", 0.0157, 0.0375, 0.6704], ["O", 0.8228, 0.7505, 0.8998], ["O", 0.4368, 0.2706, 0.9066], ["O", 0.3072, 0.633, 0.9585], ["O", 0.2366, 0.5478, 0.8486], ["O", 0.416, 0.9751, 0.7269], ["Hf", 0.3202, 0.0161, 0.6923], ["O", 0.1643, 0.6963, 0.7253], ["Y", 0.0493, 0.8808, 0.9297], ["Y", 0.2188, 0.766, 0.8708], ["O", 0.5912, 0.3577, 0.7263], ["O", 0.6818, 0.8582, 0.6699], ["O", 0.9812, 0.0029, 0.9578]]}, "definitions": "The barrier for holes is the channel's valence edge less the insulator's, and that for electrons is the insulator's conduction edge less the channel's. By our own rule, the glass's valence edge passes over one filled level for every 20 anions, which in oxides usually puts it 0.2 to 0.7 eV under the highest, and with nitrogen can put it further. Its conduction edge passes over up to as many empty levels that are spread over fewer than ten atoms.", "run_times": ["r²SCAN and HSE06 on the channel's crystal (4 atoms): 11 s on 16 vCPUs (Intel Xeon).", "melt, quench and vibrations of the glass with PET-MAD, 6 runs (98 atoms): 840 to 2,574 s each on 4 vCPUs (AMD EPYC, Intel Xeon).", "r²SCAN relaxation of the glass in the DFT code, 6 runs (98 atoms): 110 to 1,325 s each on 16 vCPUs (AMD EPYC, Intel Xeon).", "levels of the glass in the DFT code, once with HSE06 and twice with dielectric-dependent PBE0, 6 runs (98 atoms): 412 to 1,794 s each on 16 vCPUs (AMD EPYC, Intel Xeon).", "melt and quench of the insulator on the channel with PET-MAD, 10 runs (275 atoms): 1,444 to 4,737 s each on 16 vCPUs (AMD EPYC).", "r²SCAN relaxation of the stack in the DFT code, 10 runs (365 atoms): 438 to 1,143 s each on 16 vCPUs (AMD EPYC, Intel Xeon)."]}